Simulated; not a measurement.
{"property": "adsorption energy", "adsorbate": "EtCOOH", "adsorbate_name": "propionic acid", "adsorbate_formula": "C3H6O2", "surface": "W(110), with half a layer of O in threefold hollows (2×1)", "series": ["Adsorption of the carboxylic acids, RCOOH, on W(110), with half a layer of O in threefold hollows (2×1), changing the group R", "Adsorption of ethyl compounds, EtX, on W(110), with half a layer of O in threefold hollows (2×1), changing the head group X", "Adsorption of EtCOOH on metals with adsorbed O, changing the metal, with its usual cover of O"], "definition": "The energy of the slab with one adsorbate, less those of the relaxed clean slab and the free adsorbate, so that a negative one means binding. It has no zero-point, thermal or spin–orbit term.", "method": "Plane-wave PAW DFT, with a dipole correction and Gaussian smearing of 0.2 eV, extrapolated to none. r²SCAN+rVV10 relaxed the slabs at a cutoff of 570 eV with a Γ-centred 3×3 mesh. rev-vdW-DF2 and vdW-DF2 each relaxed the lowest structure and its references again, with no search of its own (so a looser form may be lower in it) and with the slab scaled to its own lattice, at 510 eV (570 for vdW-DF2). The free adsorbate is in a box, at Γ with 0.01 eV of smearing, relaxed from a conformer that the learned potential OrbMol chose. The DFT code's cutoffs are the middle of a smooth edge, and its single points have its search for lower electronic states. The slab's runs have no spin.", "slab": "The slab was cut from the bulk crystal, with 4 atomic layers. The lowest 2 are held at the bulk's places. Its cell has 64 W and 8 O, and one adsorbate on one side, which is 0.88 per nm².", "search": "The learned potential PET-MAD with D3 and another learned potential proposed poses from 240 starts and 48 further moves. DFT took a few steps in 10 trials, and went on to relax 5. The search was for the whole molecule, and didn't look for its reactions, whose products may lie much lower. Starts were put in contact, so a barrier may lie between the gas and a structure here.", "known_errors": "This sort of face wasn't checked against measurements. On others r²SCAN+rVV10 mostly bound small adsorbates too strongly, with mean errors of 23% for atoms, radicals and CO on bare metals, 31% for other molecules there and 41% on bare conducting compounds. Against the RPA on its own structures, on Cu, Ru, Mo and TiN, r²SCAN+rVV10 bound molecules more strongly by 0.42 eV on average (44%, in 38 cases), and atoms and radicals by 0.45 eV (12%, in 17). rev-vdW-DF2 did so by 21% and 13%. In 70 random cases, two searches that were at least as thorough as this one differed by over 0.05 eV in five (by up to 1.2 eV, or about 50%), and in a sixth only one of them found a minimum with the molecule whole. So a lower structure is missed in a few per cent or more. In 25 cases, 1.3 to 2 times the area moved the energy by 0.02 eV on average (1%), and 0.19 at most. On ten metallic faces two more held layers moved CO's and O's energies by 0.06 eV on average (2%), and by 0.13 at most.", "adsorption_energy_eV": {"r²SCAN+rVV10": -1.39, "rev-vdW-DF2": -1.21, "vdW-DF2": -0.92}, "agreement": "The 3 functionals agree on the sign. They span 0.47 eV, or 34% of r²SCAN+rVV10's value.", "log10_of_the_desorption_rate_per_s": {"about": "Only an estimate, which takes the binding energy for the barrier. Its prefactor of 1e16 per second is assumed, and could be off by two or three powers of ten. Each 0.1 eV of error in the energy is about another, and r²SCAN+rVV10 mostly binds too strongly, so the true rate is probably higher, and may lie outside the range. A reaction may come first.", "150 °C": {"r²SCAN+rVV10": -1, "range_over_the_functionals": [-1, 5]}, "300 °C": {"r²SCAN+rVV10": 4, "range_over_the_functionals": [4, 8]}}, "in_r²SCAN+rVV10": {"geometry": {"about": "A bond here is a distance within 0.4 Å of the sum of two covalent radii, or 0.3 Å with H.", "binding": "1 of its O is bonded to 2 W of the surface. It donates 1 hydrogen bond.", "bonds_to_the_surface": {"adsorbate O (which had bonds to 1 C) to surface W (which had 1 O among its neighbours)": {"ang": [2.19], "bond_index_ICOBI": [0.29]}, "adsorbate O (which had bonds to 1 C) to surface W (which had 2 O among its neighbours)": {"ang": [2.34], "bond_index_ICOBI": [0.17]}}, "hydrogen_bonds_ang": [{"adsorbate O–H···O": 1.54}], "height_of_its_lowest_O_over_the_outermost_O_ang": 0.68, "its_most_changed_bonds_free_and_adsorbed_ang": {"C–O": [[1.356, 1.29], [1.204, 1.262]], "O–H": [[0.968, 1.025]], "C–C": [[1.517, 1.538], [1.502, 1.483]]}, "largest_move_in_the_slab_but_for_H_ang": {"O": 0.11}, "shortest_distance_to_its_periodic_images_ang": 7.2}, "parts_of_the_energy_eV": {"straining_the_slab": 0.14, "straining_the_adsorbate": 0.35, "joining_the_two_in_those_shapes": -1.88}, "rVV10's_term_within_the_whole_eV": -0.44, "bader_charges_e": {"net_on_the_adsorbate's_atoms": 0.02, "at_its_closest_bonds_before_and_after": {"surface W (which had 1 O among its neighbours)": [0.39, 0.55], "adsorbate O (which had bonds to 1 C)": [-1.23, -1.29], "surface W (which had 2 O among its neighbours)": [0.64, 0.79]}}, "dipole_of_the_free_adsorbate_debye": 1.65, "work_function_clean_and_covered_eV": [5.13, 4.09], "d_band_centre_of_the_clean_site_from_the_fermi_level_eV": {"W": -0.18}, "other_relaxed_structures": [{"binding": "1 of its O is bonded to 2 W of the surface. It donates 1 hydrogen bond.", "closest_bonds": ["adsorbate O (which had bonds to 1 C) to surface W (which had 2 O among its neighbours), 2.25 Å", "adsorbate O (which had bonds to 1 C) to surface W (which had 1 O among its neighbours), 2.25 Å"], "energy_from_the_same_zero_eV": -1.36}, {"binding": "1 of its C is bonded to 1 W of the surface; 1 of its O is bonded to 2 W of the surface; 1 of its O is bonded to 1 W of the surface.", "closest_bonds": ["adsorbate C (which had bonds to 1 C and 2 O) to surface W (which had 1 O among its neighbours), 2.21 Å", "adsorbate O (which had bonds to 1 C) to surface W (which had 1 O among its neighbours), 2.15 Å"], "energy_from_the_same_zero_eV": -1.03}], "structure": {"about": "In Å, from the slab's nearest atom, with z along the outward normal.", "cell_ang": [[10.951, 0.0, 0.0], [-3.65, 10.325, 0.0], [0.0, 0.0, 29.0]], "adsorbate": ["C -4.04 1.33 2.82", "C -3.62 -0.15 2.73", "C -2.48 -0.29 1.79", "O -2.66 -0.70 0.61", "O -1.31 0.07 2.19", "H -4.87 1.43 3.52", "H -3.21 1.95 3.16", "H -4.38 1.69 1.85", "H -3.30 -0.50 3.71", "H -4.44 -0.76 2.37", "H -0.66 0.05 1.40"], "nearest_atoms_of_the_slab": ["O 0.00 0.00 0.00", "W -1.49 -0.88 -1.23", "W -4.13 -0.93 -1.20", "O -5.54 0.00 -0.06", "O -4.63 -2.63 -0.08", "O -0.96 2.56 -0.08", "O -6.44 2.57 -0.08", "W -5.04 1.64 -1.24", "W -2.40 1.79 -1.32", "W 0.44 1.64 -1.23", "O 0.86 -2.59 -0.07", "W -3.22 -3.54 -1.24", "W 1.36 -0.94 -1.22", "W -0.59 -3.41 -1.27"]}}, "as_the_other_functionals_relaxed_it": {"rev-vdW-DF2": {"lattice_longer_by_percent": 0.3, "bond_from_its_O_to_W_ang": 2.19}, "vdW-DF2": {"lattice_longer_by_percent": 2.7, "binding": "1 of its O is bonded to 1 W of the surface. It donates 1 hydrogen bond.", "bond_from_its_O_to_W_ang": 2.3}}, "orbital_levels_from_the_vacuum_eV": {"about": "An empty level within 1.2 eV of the vacuum is left out.", "r²SCAN+rVV10": {"free_adsorbate": {"highest_filled": -6.78}}}, "runs_below": "They are those on the slab with its adsorbate, and any that ran out of memory. The references' had like inputs, and are left out with their warnings. The first steps were stopped after six on purpose, which the DFT code can call a failure.", "run_times": ["relaxations with a learned potential, and not DFT (83 atoms): 34 s on one shared H100.", "search for poses with the learned potential PET-MAD-S 1.6.0 and D3 (83 atoms): 808 s on 16 vCPUs (AMD EPYC).", "r²SCAN+rVV10 first steps from several poses in the DFT code, 3 runs (83 atoms): 1,119 to 3,657 s each on 8 vCPUs (AMD EPYC, Intel Xeon).", "r²SCAN+rVV10 relaxation, 5 runs (83 atoms): 540 to 2,234 s each on 8 vCPUs (AMD EPYC, Intel Xeon).", "r²SCAN+rVV10 single point, 4 runs (83 atoms): 233 to 472 s each on 16 vCPUs (AMD EPYC, Intel Xeon).", "run in the DFT code that needed more memory, 2 runs: 287 to 581 s each on 8 vCPUs (AMD EPYC, Intel Xeon).", "rev-vdW-DF2 relaxation (83 atoms): 891 s on 8 vCPUs (Intel Xeon).", "rev-vdW-DF2 single point (83 atoms): 108 s on 16 vCPUs (Intel Xeon).", "vdW-DF2 relaxation (83 atoms): 2,003 s on 16 vCPUs (Intel Xeon).", "vdW-DF2 single point (83 atoms): 303 s on 16 vCPUs (Intel Xeon)."]}